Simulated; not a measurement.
{"title": "HBr turning OH into H₂O, on bare tetragonal SrTiO₃(001), TiO₂-ended (after 1 HBr), with its Br going to Ti", "sort": "an anion's removal by an acid", "process": "chemical etching, by neutral molecules or atoms in a vacuum, with no ions, light or solvent", "equation": "*Ti + *OH + HBr(g) → *Ti–Br + H₂O(g)", "notation": "A star marks an atom that is bound to the rest of the solid, a dot a dangling bond, and (g) one molecule or atom in the gas. A cation is written with every halogen that touches it, shared ones included, and without its other anions, so that isn't its valence.", "surface": "bare tetragonal SrTiO₃(001), TiO₂-ended. The surface had already been through *Ti + *O + HBr(g) → *Ti–Br + *O–H. Each earlier step gave the lowest such product that a search found, whatever its barrier.", "molecules": ["HBr, hydrogen bromide"], "series": [{"series": "A molecule parts over two of the surface's atoms (the etchant: HBr; the proton's relay: none; the earlier steps: 1 × HBr on one anion; the atoms to which its halves are drawn: a cation and OH)", "what_changes": "the surface and its site", "here": "bare tetragonal SrTiO₃(001), TiO₂-ended; Ti and OH"}, {"series": "A molecule parts over two of the surface's atoms (the etchant: HX; the proton's relay: none; the surface: bare tetragonal SrTiO₃(001), TiO₂-ended; the earlier steps: 1 × HX on one O; the atoms to which its halves are drawn: Ti and OH)", "what_changes": "the halogen X", "here": "Br"}], "method": {"slab": "The slab was cut from the bulk crystal, with 5 planes, of which the lowest 2 are held. Its back is bare and relaxed. For this record DFT relaxed all but the 40 held atoms of the slab's 106 (Sr₁₆Ti₂₄HO₆₄Br), in a periodic cell of 11.00 by 11.00 Å at 90° (1.21 nm²) that is 25 Å high.", "dft": "Plane-wave PAW DFT, with a cutoff of 540 eV (around which the plane waves fade out), a 2×2 mesh of k-points shifted from Γ by 0.5 and 0.5 of a step, Gaussian smearing of 0.01 eV and a dipole correction. Each gas is one molecule in a box, at the same cutoff. Structures were converged on r²SCAN+rVV10's own forces, to 0.03 eV/Å unless a doubt says otherwise, by our optimiser, in which a learned potential only chooses the next point. Each energy is then a single point with a search for lower electronic states, magnetic ones included. The values in HSE06-D3(BJ), rev-vdW-DF2, RPBE and ωB97M-V are such single points on r²SCAN+rVV10's structures, and not those methods' own minima or saddles. RPBE has no dispersion term, so can put a state that dispersion binds, as it does a large adsorbed molecule, far too high.", "search": "Paths were searched with the potential PET-MAD (PET-MAD-S 1.6, learned from r²SCAN without spin), with D3(BJ) added. From 2 choices of reacting atoms it relaxed 112 poses with the bonds half made, tried to climb from 16 of them to saddles, and drove the bonds from 10 other starts, and found 18 paths, repeats included. 4 of the lowest paths were then tried in DFT. The record gives one that runs downhill from the gas if there is one, and otherwise the lowest, preferring those without side reactions. Each saddle has a negative curvature in DFT, and was followed down on both sides. A lower path, or another reaction altogether, may exist. Any barrier between the gas and the path's start wasn't searched for in DFT. Beside those counts, a second search from 40 new starts, with another learned potential, offered DFT one further path. The lowest product was also sought by a second search, from new starts. DFT also relaxed an adsorbed form that an earlier search had met on this surface, for this step or another. That gave the adsorbed complex.", "zero_point_terms": "They are harmonic, from the vibrations of 17 atoms at and around the reacting bonds, with all the others held.", "warnings": "The optimiser's points go through the program's interface for dynamics, which can warn of a trajectory's energy whenever the search jumps to an unrelated structure. A real change of electronic state at a given structure shows against its single point, and is then listed as a doubt."}, "known_errors": ["This sort of step hasn't been checked against measurements. Where 17 saddles from the same search were set against experiments, mostly for small molecules on silicon and metals, r²SCAN+rVV10's energy from the gas was off by 0.38 eV on average (70% of their mean size), and too low in 16.", "In a random 44 steps with a whole barrier, a harder search from another seed moved that by a mean 0.04 eV (3%), and lowered no highest saddle by over 0.05 eV, but in two it found only a barrier 0.3 or 0.5 eV (5 or 48%) higher. Of eight with a partial or stray path, it lowered one by 1.05 eV (75% of those barriers' mean). Of 11 with no barrier, it gave a saddle in one. ", "Energies are electronic ones, extrapolated to no smearing, with no zero-point, thermal or entropy terms and no spin–orbit coupling. They hold for this slab and coverage, and the slab's size wasn't varied for this case.", "A surface that earlier steps prepared may not be in its lowest form. "], "doubts": ["This slab is the plain cut of the crystal's low-temperature form, and leaves out any reconstruction of the real face."], "reacting_bonds": {"mechanism_searched": "The molecule's Br goes to Ti. Its H goes to OH, which leaves as H₂O.", "site_and_mechanism": "over two bonded atoms", "bonds_to_form": ["Ti81–Br107", "O89–H108"], "bonds_to_break": ["Br107–H108"], "bonds_free_to_break_or_stay": ["O89–Sr65", "O89–Sr69", "O89–Ti81", "O89–Ti85"]}, "outcome": "One saddle was found on the path. The step's largest rise is from the path's end to the products apart. In the adsorbed complex H108 is shared between the acid's own Br107 and the surface's Br105, at 1.67 and 1.74 Å, and Br107 is also bonded to Ti81. That counts as adsorption, by a strong hydrogen bond. Once what leaves is taken away, Br107 moves by 1.8 Å and bonds to Ti85. No path with both motions was calculated, and one may rise higher.", "values": [{"quantity": "barrier", "definition": "The energy of the saddle less that of the adsorbed complex. The path itself starts 0.39 eV above the latter, and no barrier between those two was calculated.", "eV": {"r²SCAN+rVV10": 0.43, "HSE06-D3(BJ)": 0.44, "rev-vdW-DF2": 0.37, "RPBE": 0.3, "ωB97M-V": 0.33}, "agreement": "The slab's 4 methods with dispersion span 0.11 eV, or 26% of r²SCAN+rVV10's value.", "zero_point_term_to_add_eV": {"r²SCAN+rVV10": 0.03}}, {"quantity": "saddle's energy from the gas", "definition": "The energy of the saddle less that of the reactants apart. It's negative where the saddle lies below the gas's level.", "eV": {"r²SCAN+rVV10": -0.49, "HSE06-D3(BJ)": -0.56, "rev-vdW-DF2": -0.41, "RPBE": 0.06, "ωB97M-V": -0.42}, "agreement": "The slab's 4 methods with dispersion agree on the sign, and span 0.15 eV, or 31% of r²SCAN+rVV10's value. RPBE, without dispersion, has the opposite sign to r²SCAN+rVV10.", "zero_point_term_to_add_eV": {"r²SCAN+rVV10": 0.03}}, {"quantity": "reverse barrier", "definition": "The energy of the saddle less that of the path's end.", "eV": {"r²SCAN+rVV10": 0.55, "HSE06-D3(BJ)": 0.7, "rev-vdW-DF2": 0.55, "RPBE": 0.74, "ωB97M-V": 0.57}, "agreement": "The slab's 4 methods with dispersion span 0.15 eV, or 27% of r²SCAN+rVV10's value.", "zero_point_term_to_add_eV": {"r²SCAN+rVV10": -0.12}}, {"quantity": "largest rise", "definition": "Each method's own largest rise from one state to a later one, between the reactants and the products, among the states that it calculated. In r²SCAN+rVV10 it's from the path's end to the products apart.", "eV": {"r²SCAN+rVV10": 0.81, "HSE06-D3(BJ)": 0.78, "rev-vdW-DF2": 0.73, "RPBE": 0.49, "ωB97M-V": 0.78}, "agreement": "The slab's 4 methods with dispersion span 0.08 eV, or 10% of r²SCAN+rVV10's value.", "zero_point_term_to_add_eV": {"r²SCAN+rVV10": -0.1}}, {"quantity": "adsorption energy", "definition": "The energy of the adsorbed complex less that of the reactants apart. It's negative where the gas binds, before it reacts. Only places near the reacting sites were searched.", "eV": {"r²SCAN+rVV10": -0.92, "HSE06-D3(BJ)": -0.99, "rev-vdW-DF2": -0.78, "RPBE": -0.24, "ωB97M-V": -0.74}, "agreement": "The slab's 4 methods with dispersion agree on the sign, and span 0.25 eV, or 27% of r²SCAN+rVV10's value. RPBE, without dispersion, has the same sign as r²SCAN+rVV10.", "zero_point_term_to_add_eV": {"r²SCAN+rVV10": 0.0}}, {"quantity": "reaction energy", "definition": "The energy of the products apart less that of the reactants apart. It's negative where the step releases energy. The surface after was relaxed from this path's end, and may not be in its lowest form.", "eV": {"r²SCAN+rVV10": -0.23, "HSE06-D3(BJ)": -0.47, "rev-vdW-DF2": -0.22, "RPBE": -0.19, "ωB97M-V": -0.21}, "agreement": "The slab's 4 methods with dispersion agree on the sign, and span 0.26 eV, or 113% of r²SCAN+rVV10's value. RPBE, without dispersion, has the same sign as r²SCAN+rVV10.", "zero_point_term_to_add_eV": {"r²SCAN+rVV10": 0.05}}, {"quantity": "reaction energy before anything leaves", "definition": "The energy of the path's end less that of the reactants apart.", "eV": {"r²SCAN+rVV10": -1.04, "HSE06-D3(BJ)": -1.25, "rev-vdW-DF2": -0.95, "RPBE": -0.68, "ωB97M-V": -0.99}, "agreement": "The slab's 4 methods with dispersion agree on the sign, and span 0.30 eV, or 29% of r²SCAN+rVV10's value. RPBE, without dispersion, has the same sign as r²SCAN+rVV10.", "zero_point_term_to_add_eV": {"r²SCAN+rVV10": 0.15}}, {"quantity": "desorption energy of what leaves", "definition": "The energy of the products apart less that of the path's end. It includes the surface's relaxation afterwards, and no barrier to it was searched for.", "eV": {"r²SCAN+rVV10": 0.81, "HSE06-D3(BJ)": 0.78, "rev-vdW-DF2": 0.73, "RPBE": 0.49, "ωB97M-V": 0.78}, "agreement": "The slab's 4 methods with dispersion agree on the sign, and span 0.08 eV, or 10% of r²SCAN+rVV10's value. RPBE, without dispersion, has the same sign as r²SCAN+rVV10.", "zero_point_term_to_add_eV": {"r²SCAN+rVV10": -0.1}}], "rate_constants": {"about": "log₁₀ of rates in s⁻¹ over one saddle at one site, by harmonic transition-state theory. Each takes its method's energies, and r²SCAN+rVV10's quantum vibrations of the atoms that the zero-point terms cover, with those under 50 cm⁻¹ raised to that. The spread is that of the methods with dispersion. It isn't the whole error, since tunnelling, other paths, anharmonic motion and the other atoms' entropy are left out. None is given where a barrier is too low for the theory, or from a molecule that the method binds by under 3kT. They haven't been checked against measurements, and aren't rates of growth or etching.", "tables": [{"of": "From the adsorbed complex over the saddle. The molecule can desorb instead, so this doesn't rank gases by how readily they react. The products lie above this saddle, so the whole step can be far slower.", "rates": [{"celsius": 25, "log10_per_second": {"r²SCAN+rVV10": 5.1, "HSE06-D3(BJ)": 5.0, "rev-vdW-DF2": 6.1, "RPBE": 7.3, "ωB97M-V": 6.9}, "spread_in_decades": 1.9}, {"celsius": 250, "log10_per_second": {"r²SCAN+rVV10": 8.6, "HSE06-D3(BJ)": 8.5, "rev-vdW-DF2": 9.2, "RPBE": 9.8, "ωB97M-V": 9.6}, "spread_in_decades": 1.1}, {"celsius": 600, "log10_per_second": {"r²SCAN+rVV10": 10.4, "HSE06-D3(BJ)": 10.4, "rev-vdW-DF2": 10.8, "RPBE": 11.2, "ωB97M-V": 11.0}, "spread_in_decades": 0.6}]}, {"of": "Backwards from the path's end over the saddle. The molecule can desorb instead, so this doesn't rank gases by how readily they react.", "rates": [{"celsius": 25, "log10_per_second": {"r²SCAN+rVV10": 5.1, "HSE06-D3(BJ)": 2.6, "rev-vdW-DF2": 5.1, "RPBE": 1.9, "ωB97M-V": 4.7}, "spread_in_decades": 2.5}, {"celsius": 250, "log10_per_second": {"r²SCAN+rVV10": 8.2, "HSE06-D3(BJ)": 6.8, "rev-vdW-DF2": 8.2, "RPBE": 6.4, "ωB97M-V": 8.0}, "spread_in_decades": 1.4}, {"celsius": 600, "log10_per_second": {"r²SCAN+rVV10": 9.9, "HSE06-D3(BJ)": 9.1, "rev-vdW-DF2": 9.9, "RPBE": 8.8, "ωB97M-V": 9.8}, "spread_in_decades": 0.8}]}]}, "notes": ["The search met a form of the surface 0.06 eV below the one that it began from, and energies count from the lower. A state that doesn't share that form may be too high by about as much.", "A separate search over sites and conformers found no product of this equation alone that lies more than 0.05 eV below this path's."], "states": {"about": "All of these are r²SCAN+rVV10's, unless a key names another method. An atom's number is its place in the cell, and a bonded neighbour is any atom within about 1.3 times the sum of the covalent radii, which at a saddle can be a mere contact. Energies count from the surface before the step, with any arriving gas far away. An imaginary wavenumber is from DFT's curvature along a direction that the optimiser's model gave, so its size is a lower limit. Stiff vibrations are the harmonic ones above 1300 cm⁻¹, of the atoms around the reacting bonds alone. A slab's gap and edges are those of the whole thin slab at its k-points, surface states and underside included, so they aren't the material's own. Those points omit Γ, so they can overstate even the slab's gap, and serve only to compare states. Where a molecule has no bound empty level, its LUMO is a state of its box. The dipole is the whole cell's, and is positive where its positive end is on top.", "in_order": [{"state": "the surface before the step", "is": "a minimum", "lengths_Å": {"O89–Sr65": 2.96, "O89–Sr69": 3.22, "O89–Ti81": 2.13, "O89–Ti85": 2.14}, "stiff_vibrations_per_cm": [3697], "bonded_neighbours_Å": {"Sr65": "12 O at 2.62 to 2.96", "Sr69": "11 O at 2.63 to 3.00", "Ti81": "O93 1.82, O101 1.82, O77 1.85, O97 2.06, O89 2.13", "Ti85": "O99 1.81, O96 1.82, O73 1.85, O102 2.06, O89 2.14", "O89": "H106 0.97, Ti81 2.13, Ti85 2.14, Sr65 2.96"}, "bader_charges_e": {"Sr65": 1.62, "Sr69": 1.62, "Ti81": 2.27, "Ti85": 2.27, "O89": -1.29}, "gap_eV": {"r²SCAN+rVV10": 1.86, "HSE06-D3(BJ)": 3.02}, "band_edges_from_the_vacuum_eV": {"r²SCAN+rVV10": {"highest_filled": -6.32, "lowest_empty": -4.47}, "HSE06-D3(BJ)": {"highest_filled": -7.03, "lowest_empty": -4.02}}, "dipole_e_Å": -0.45}, {"state": "the arriving gas", "is": "a molecule of HBr", "lengths_Å": {"Br107–H108": 1.42}, "stiff_vibrations_per_cm": [2637], "bonded_neighbours_Å": {"Br107": "H108 1.42", "H108": "Br107 1.42"}, "bader_charges_e": {"Br107": -0.13, "H108": 0.13}, "homo_lumo_gap_eV": {"r²SCAN+rVV10": 6.8, "HSE06-D3(BJ)": 7.31}}, {"state": "the adsorbed complex", "is": "a minimum off the path, the lowest that was found with the gas whole or only sharing its H, which may lie at another site", "energy_eV": -0.92, "lengths_Å": {"Br107–H108": 1.67, "Br107–Ti81": 2.66, "H108–Br105": 1.74}, "stiff_vibrations_per_cm": [3699], "bonded_neighbours_Å": {"Ti81": "O101 1.81, O93 1.81, O77 1.98, O97 2.10, O89 2.17, Br107 2.66", "Br105": "H108 1.74, Ti88 2.61", "Br107": "H108 1.67, Ti81 2.66", "H108": "Br107 1.67, Br105 1.74"}, "bader_charges_e": {"Ti81": 2.27, "Br105": -0.48, "Br107": -0.46, "H108": 0.29, "sum over the atoms from the gas": -0.16}, "gap_eV": {"r²SCAN+rVV10": 1.86, "HSE06-D3(BJ)": 3.01}, "dipole_e_Å": -0.41, "other_bonds_since_the_reactants": "Br105–H108 formed"}, {"state": "the path's start", "is": "a minimum", "energy_eV": -0.53, "lengths_Å": {"Ti81–Br107": 2.86, "O89–H108": 2.63, "Br107–H108": 1.43, "O89–Sr65": 2.96, "O89–Sr69": 3.21, "O89–Ti81": 2.18, "O89–Ti85": 2.11}}, {"state": "the saddle", "is": "a saddle", "energy_eV": -0.49, "lengths_Å": {"Ti81–Br107": 2.83, "O89–H108": 1.77, "Br107–H108": 1.47, "O89–Sr65": 3.07, "O89–Sr69": 3.28, "O89–Ti81": 2.27, "O89–Ti85": 2.11}, "angles_deg": {"H108–Br107–Ti81": 64, "O89–Ti81–Br107": 73, "Br107–H108–O89": 142, "Sr65–O89–H108": 146, "Sr69–O89–H108": 120, "Ti81–O89–H108": 78, "Ti85–O89–H108": 130}, "imaginary_wavenumber_per_cm": 125, "stiff_vibrations_per_cm": [2070, 3659], "bonded_neighbours_Å": {"Sr65": "12 O at 2.62 to 3.07", "Sr69": "11 O at 2.63 to 3.00", "Ti81": "O93 1.79, O101 1.83, O77 1.90, O97 2.06, O89 2.27, Br107 2.83", "Ti85": "O99 1.81, O96 1.82, O73 1.84, O102 2.07, O89 2.11", "O89": "H106 0.97, Ti85 2.11, Ti81 2.27, Sr65 3.07", "Br107": "H108 1.47, Ti81 2.83", "H108": "Br107 1.47"}, "bader_charges_e": {"Sr65": 1.62, "Sr69": 1.62, "Ti81": 2.26, "Ti85": 2.26, "O89": -1.28, "Br107": -0.25, "H108": 0.26}, "gap_eV": {"r²SCAN+rVV10": 1.86, "HSE06-D3(BJ)": 3.01}, "dipole_e_Å": -0.43}, {"state": "the path's end", "is": "a minimum", "energy_eV": -1.04, "lengths_Å": {"Ti81–Br107": 2.5, "O89–H108": 0.99, "Br107–H108": 2.25, "O89–Sr65": 4.53, "O89–Sr69": 4.67, "O89–Ti81": 4.17, "O89–Ti85": 2.1}, "stiff_vibrations_per_cm": [1602, 3347, 3735], "bonded_neighbours_Å": {"Sr65": "11 O at 2.60 to 2.85", "Sr69": "11 O at 2.63 to 2.98", "Ti81": "O93 1.75, O101 1.85, O77 2.00, O97 2.03, Br107 2.50", "Ti85": "O96 1.75, O99 1.82, O73 1.92, O102 2.03, O89 2.10", "O89": "H106 0.97, H108 0.99, Ti85 2.10", "Br107": "Ti81 2.50", "H108": "O89 0.99"}, "bader_charges_e": {"Sr65": 1.61, "Sr69": 1.62, "Ti81": 2.2, "Ti85": 2.25, "O89": -1.22, "Br107": -0.64, "H108": 0.62}, "gap_eV": {"r²SCAN+rVV10": 1.83, "HSE06-D3(BJ)": 2.98}, "dipole_e_Å": -0.57}, {"state": "the surface after the step", "is": "a minimum", "lengths_Å": {"Ti81–Br107": 2.67}, "bonded_neighbours_Å": {"Sr65": "11 O at 2.61 to 2.86", "Sr69": "11 O at 2.61 to 3.00", "Ti81": "O93 1.78, O101 1.84, O77 1.86, O97 2.04, Br107 2.67", "Ti85": "O96 1.78, O99 1.83, O73 1.87, O102 2.03, Br107 2.68", "Br107": "Ti81 2.67, Ti85 2.68"}, "bader_charges_e": {"Sr65": 1.62, "Sr69": 1.62, "Ti81": 2.22, "Ti85": 2.21, "Br107": -0.66}, "gap_eV": {"r²SCAN+rVV10": 1.84, "HSE06-D3(BJ)": 3.0}, "band_edges_from_the_vacuum_eV": {"r²SCAN+rVV10": {"highest_filled": -6.55, "lowest_empty": -4.7}, "HSE06-D3(BJ)": {"highest_filled": -7.26, "lowest_empty": -4.25}}, "dipole_e_Å": -0.6, "other_bonds_since_the_reactants": "Ti85–Br107 formed"}, {"state": "the leaving gas", "is": "a molecule of H₂O", "lengths_Å": {"O89–H108": 0.96}, "stiff_vibrations_per_cm": [1642, 3809, 3913], "bonded_neighbours_Å": {"O89": "H106 0.96, H108 0.96", "H108": "O89 0.96"}, "bader_charges_e": {"O89": -1.13, "H108": 0.57}, "homo_lumo_gap_eV": {"r²SCAN+rVV10": 7.22, "HSE06-D3(BJ)": 7.97}}]}, "structures": {"about": "Positions in Å of the reacting groups and the atoms that hold them, with the vacuum along +z. The minima and saddles are r²SCAN+rVV10's. The slab is periodic in its plane, so two bonded atoms may be printed a cell apart.", "the path's start": "Sr65 2.73 -0.01 11.86; Sr69 -0.05 2.78 11.90; O73 0.11 0.09 11.88; O77 2.66 2.62 11.88; Ti81 2.79 2.91 13.75; Ti85 -0.13 -0.02 13.70; O89 1.50 1.23 14.25; O93 4.13 4.12 13.64; O96 -1.34 -1.38 13.73; O97 4.15 1.34 13.78; O99 -1.27 1.38 13.79; O101 1.38 4.06 13.73; O102 1.43 -1.38 13.80; H106 2.16 0.58 14.54; Br107 2.93 3.12 16.60; H108 1.77 2.29 16.63", "the saddle": "Sr65 2.74 -0.02 11.84; Sr69 -0.05 2.79 11.90; O73 0.12 0.10 11.89; O77 2.66 2.60 11.89; Ti81 2.82 2.92 13.76; Ti85 -0.14 -0.03 13.71; O89 1.46 1.20 14.35; O93 4.13 4.13 13.63; O96 -1.35 -1.39 13.73; O97 4.13 1.34 13.77; O99 -1.28 1.38 13.79; O101 1.38 4.05 13.72; O102 1.43 -1.37 13.79; H106 2.14 0.53 14.55; Br107 2.69 2.90 16.58; H108 1.73 2.02 15.90", "the path's end": "Sr65 2.75 -0.03 11.83; Sr69 -0.05 2.78 11.88; O73 0.16 0.12 11.91; O77 2.62 2.59 11.89; Ti81 2.90 2.99 13.84; Ti85 -0.20 -0.12 13.77; O89 0.47 0.19 15.74; O93 4.17 4.17 13.60; O96 -1.38 -1.41 13.66; O97 4.08 1.35 13.69; O99 -1.21 1.39 13.80; O101 1.40 4.07 13.67; O102 1.47 -1.27 13.79; H106 1.27 -0.35 15.81; Br107 2.50 2.51 16.25; H108 0.78 1.09 16.00"}, "run_times": ["search for the lowest product with the learned potential PET-MAD and D3(BJ), 2 runs (106 to 108 atoms): 381 to 490 s each on 16 vCPUs (AMD EPYC).", "r²SCAN+rVV10 relaxation, with the learned potential PET-MAD choosing the steps, 15 runs (104 to 108 atoms): 67 to 417 s each on 16 vCPUs (AMD EPYC, AMD EPYC 9755, Intel Xeon).", "r²SCAN+rVV10 single point, with a search for lower electronic states, 18 runs (104 to 108 atoms): 248 to 825 s each on 16 vCPUs (AMD EPYC, AMD EPYC 9755, Intel Xeon, Intel Xeon Platinum 8488C).", "r²SCAN+rVV10 relaxation of a molecule in the DFT code, with the learned potential PET-MAD choosing the steps, 2 runs (2 to 3 atoms): 13 to 28 s each on 8 vCPUs (AMD EPYC).", "r²SCAN+rVV10 single point of a molecule in the DFT code, with a search for lower electronic states, 2 runs (2 to 3 atoms): 16 to 19 s each on 8 vCPUs (AMD EPYC).", "relaxations with the learned potential PET-MAD and D3(BJ), 2 runs (105 to 106 atoms): 215 to 365 s each on 8 vCPUs (AMD EPYC).", "search for the step's paths with the learned potential PET-MAD and D3(BJ) (108 atoms): 3,805 s on 16 vCPUs (AMD EPYC).", "starts for a second search with the learned potential PET-MAD and D3(BJ) (108 atoms): 421 s on 8 vCPUs (AMD EPYC).", "searches for saddles and their ends with a learned potential, and not DFT (108 atoms): 131 s on one shared H100.", "single points on a second search's paths with the learned potential PET-MAD and D3(BJ) (108 atoms): 89 s on 4 vCPUs (Intel Xeon).", "r²SCAN+rVV10 search for saddles and their ends in the DFT code, with the learned potential PET-MAD choosing the steps (108 atoms): 878 s on 16 vCPUs (AMD EPYC).", "first guesses at the step's saddles with the learned potential PET-MAD and D3(BJ) (108 atoms): 340 s on 16 vCPUs (Intel Xeon).", "relaxations with a learned potential, and not DFT (105 atoms): 11 s on one shared H100.", "checks of the proposed structures with the learned potential PET-MAD and D3(BJ) (108 atoms): 67 s on 8 vCPUs (AMD EPYC).", "rev-vdW-DF2 single point of a molecule in the DFT code, with a search for lower electronic states, 2 runs (2 to 3 atoms): 11 to 44 s each on 8 vCPUs (AMD EPYC, Intel Xeon).", "RPBE single point of a molecule in the DFT code, with a search for lower electronic states, 2 runs (2 to 3 atoms): 6 to 29 s each on 8 vCPUs (AMD EPYC, Intel Xeon).", "HSE06-D3(BJ) single point of a molecule in the DFT code, with a search for lower electronic states, 2 runs (2 to 3 atoms): 13 to 36 s each on 8 vCPUs (AMD EPYC, Intel Xeon).", "ωB97M-V single point of a molecule in the DFT code, with a search for lower electronic states, 2 runs (2 to 3 atoms): 33 to 94 s each on 8 vCPUs (AMD EPYC, Intel Xeon).", "rev-vdW-DF2 single point, with a search for lower electronic states (106 atoms): 357 s on 16 vCPUs (Intel Xeon).", "RPBE single point, with a search for lower electronic states (106 atoms): 195 s on 16 vCPUs (Intel Xeon).", "HSE06-D3(BJ) single point, with a search for lower electronic states (106 atoms): 34 s on one H100.", "ωB97M-V single point, with a search for lower electronic states (106 atoms): 77 s on one H100.", "rev-vdW-DF2 single points on 4 structures in the DFT code, with a search for lower electronic states (108 atoms): 1,056 s on 16 vCPUs (AMD EPYC 9755).", "RPBE single points on 4 structures in the DFT code, with a search for lower electronic states (108 atoms): 901 s on 16 vCPUs (AMD EPYC 9755).", "HSE06-D3(BJ) single points on 4 structures in the DFT code, with a search for lower electronic states (108 atoms): 119 s on one H100.", "ωB97M-V single points on 4 structures in the DFT code, with a search for lower electronic states (108 atoms): 314 s on one H100.", "r²SCAN+rVV10 force constants by finite differences in the DFT code, 5 runs (105 to 108 atoms): 1,652 to 4,232 s each on 16 vCPUs (AMD EPYC, AMD EPYC 9755, Intel Xeon).", "r²SCAN+rVV10 force constants by finite differences in the DFT code, 2 runs (2 to 3 atoms): 20 to 85 s each on 8 vCPUs (AMD EPYC, Intel Xeon)."]}